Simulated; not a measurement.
{"formula": "CsNa3Pb4Br12", "space_group": "Im-3", "property": "orbital make-up of the electronic states", "method": {"name": "r²SCAN+rVV10, with Löwdin's projections of the states", "program": "our DFT code", "known_error": "In our tests on 61 crystals, our DFT code and VASP agreed within 0.05 eV on a centre and 1 point on a share nine times in ten, but another choice of orbitals often changes a share by 10 to 60% of itself, and typically moves a centre by 0.1 eV, or by 0.3 for an early metal's d and 0.7 for a metal's p."}, "notes": ["Our DFT code projects the states on free atoms' orbitals, made orthogonal by Löwdin's method, and our own script averages over energy, so counts and shares are approximate.", "A shell's centre is the mean energy of the middle 80% of its filled states, over all its element's atoms, and its marks are the means around their 10% and 90% points. Its count includes its share of the bonds, so a formally empty shell has one too.", "Energies are from the valence-band top, and states are counted down to −17 eV. A shell may have gaps between its marks, so its centre is a mean and needn't be a level. Weight in a distant band can pull a mark far out, and the centre too.", "The shares of the highest filled and the lowest empty state are means over any states that are degenerate with them. Those within 0.3 eV can differ, since a flatter band nearby can outweigh that state.", "The rest of the states lies in shells that aren't named, such as most elements' outer s, or in no orbital, as between the atoms. Most metals' empty p shells aren't projected on, so their neighbours' counts and shares take in part of that weight.", "The empty d shell of Cs isn't projected on, so the other atoms' shares take in part of that weight.", "These states are calculated without spin–orbit coupling, which would split Br 4p, Cs 5p and Pb 6p.", "The remaining notes are on the crystal's structure and ground state.", "Without spin–orbit coupling, the gap in r²SCAN+rVV10 of a halide of Tl or Pb is typically about 10% too narrow.", "With spin–orbit coupling a gap in r²SCAN+rVV10 is usually too narrow, so it needn't be nearer the real one than the gap without."], "structure": {"cell": {"a": 11.191}, "sites": [["Cs", "2a", 0, 0, 0], ["Na", "6b", 0, 0.5, 0.5], ["Pb", "8c", 0.25, 0.25, 0.25], ["Br", "24g", 0, 0.1755, 0.31]], "relaxed_in": "r²SCAN+rVV10", "starting_structure": "a calculated one from the Alexandria database"}, "values": {"filled_shells": {"Cs 5p": {"electrons_per_atom": 6.0, "centre_eV": -7.72, "lower_mark_eV": -7.7, "upper_mark_eV": -7.7}, "Pb 6s": {"electrons_per_atom": 2.0, "centre_eV": -6.93, "lower_mark_eV": -8.7, "upper_mark_eV": -1.1}, "Pb 6p": {"electrons_per_atom": 1.4, "centre_eV": null, "lower_mark_eV": null, "upper_mark_eV": -2.4}, "Br 4p": {"electrons_per_atom": 5.5, "centre_eV": -2.19, "lower_mark_eV": -3.4, "upper_mark_eV": -1.3}}, "shares_within_0.3_eV_of_the_valence_band_top_percent": {"Br 4p": 72, "Pb 6s": 25, "Pb 6p": 2, "the rest": 1}, "shares_within_0.3_eV_of_the_conduction_band_bottom_percent": {"Pb 6p": 78, "Br 4p": 8, "the rest": 14}, "shares_of_the_highest_filled_state_percent": {"Br 4p": 73, "Pb 6s": 27}, "shares_of_the_lowest_empty_state_percent": {"Pb 6p": 83, "Br 4p": 7, "the rest": 10}}, "ground_state": {"method": "r²SCAN+rVV10", "program": "our DFT code", "energy_above_hull_meV_per_atom": 59, "magnetic_order": "none"}, "notes_on_the_results": {"notes": ["Part of Pb 6p lies far down, among the s bands, which pull its lower mark down to −14.5 eV, and can pull its centre too, which comes out at −4.49 eV, so neither is given as a value.", "The highest energy at which Cs 5p holds most of the states is −7.65 eV, with no empty range between that and the next filled states."]}, "run_times": {"this_property": ["Our DFT code, r²SCAN+rVV10 single point with density of states (20 atoms, 4×4×4 k-mesh, 7×7×7 k-mesh for the density of states): 26 s on 16 vCPUs (Intel Xeon)."]}}